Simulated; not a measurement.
{"formula": "KCuCrF6", "space_group": "Pnma", "property": "altermagnetism and spin splitting", "method": {"name": "r²SCAN+U (U = 3 eV on Cu and 1 eV on Cr)", "program": "dft", "known_error": "Its classing of a given order agreed with a second analysis for all 137 antiferromagnets in our tests, so it is as sure as the calculated order and structure."}, "notes": ["These values belong to the calculated collinear order, which may well not be the real one, and another order would have others.", "The remaining notes are on the crystal's structure and ground state.", "A measured crystal that otherwise matches it is reported with a distortion to a lower symmetry, which the calculated one lacks.", "In our tests on five chlorides and bromides, the gap in r²SCAN with a U was up to 1.5 eV too narrow. We have tested no fluoride, whose gap may be several eV too narrow.", "r²SCAN+U can choose the wrong magnetic order, or give one to a crystal that really has none."], "structure": {"cell": {"a": 6.718, "b": 7.279, "c": 9.881}, "sites": [["K", "4c", 0.0009, 0.25, 0.3866], ["Cu", "4c", 0.1767, 0.25, 0.7364], ["Cr", "4a", 0, 0, 0], ["F", "4c", 0.0866, 0.25, 0.0211], ["F", "4c", 0.417, 0.25, 0.833], ["F", "8d", 0.1127, 0.5044, 0.8234], ["F", "8d", 0.2484, 0.067, 0.5721]], "relaxed_in": "r²SCAN+U (U = 3 eV on Cu and 1 eV on Cr)", "starting_structure": "a measured one from the Crystallography Open Database"}, "values": {"is_altermagnet": false, "largest_spin_moment_within_a_sphere_μB": 2.39, "best_other_order_less_best_altermagnet_meV_per_magnetic_atom": -4.4}, "ground_state": {"method": "r²SCAN+U", "program": "dft", "energy_above_hull_meV_per_atom": 0, "magnetic_order": "antiferromagnetic"}, "notes_on_the_results": {"notes": ["In the calculated order, spins are opposed in half of the Cu–Cu pairs at 3.37 Å and in all of the Cr–Cu pairs at 3.39 Å. The real crystal's pattern can be another.", "It isn't an altermagnet, since a translation takes one spin's atoms to the other's, which makes the two spins' bands the same at every k-point. Of the orders that were searched, the best altermagnet lies 4.4 meV per Cu or Cr atom higher. That compares the best order of each sort on the structure and k-points of the search's rougher runs, and so leaves out what each gains by relaxing.", "The remaining notes are on the crystal's structure and ground state.", "The crystal's relaxation began in space group P2_1/c with 36 atoms in the primitive cell, and ended within 0.03 Å of the higher symmetry of space group Pnma."]}}